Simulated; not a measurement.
{"formula": "Mg2RhPd2Zn5", "space_group": "P4/mbm", "property": "orbital make-up of the electronic states", "method": {"name": "r²SCAN, with Löwdin's projections of the states", "program": "our DFT code", "known_error": "In our tests on 61 crystals, our DFT code and VASP agreed within 0.05 eV on a centre and 1 point on a share nine times in ten, but another choice of orbitals often changes a share by 10 to 60% of itself, and typically moves a centre by 0.1 eV, or by 0.3 for an early metal's d and 0.7 for a metal's p."}, "notes": ["Our DFT code projects the states on free atoms' orbitals, made orthogonal by Löwdin's method, and our own script averages over energy, so counts and shares are approximate.", "A shell's centre is the mean energy of the middle 80% of its filled states, over all its element's atoms, and its marks are the means around their 10% and 90% points. Its count includes its share of the bonds, so a formally empty shell has one too.", "In our tests against measurement (in arXiv:1505.05245 and arXiv:2007.11150), r²SCAN put the d states of Zn and Cd 1.6 to 3.2 eV too high.", "Energies are from the Fermi level, and states are counted down to −12 eV, or −17 for Zn 3d. A shell may have gaps between its marks, so its centre is a mean and needn't be a level. Weight in a distant band can pull a mark far out, and the centre too.", "Densities of states are of both spins, and are converged to about 5%, except beside narrow peaks and in dips. Those at the Fermi level are averaged over about 0.1 eV, so beside a steep edge they take in its tail."], "caution": "Some of these results are doubtful; see the notes after them.", "values": {"filled_shells": {"Rh 4d": {"electrons_per_atom": 8.8, "centre_eV": -2.08, "lower_mark_eV": -4.0, "upper_mark_eV": -0.8}, "Pd 4d": {"electrons_per_atom": 9.6, "centre_eV": -3.64, "lower_mark_eV": -5.4, "upper_mark_eV": -2.5}, "Zn 3d": {"electrons_per_atom": 10.0, "centre_eV": -7.52, "lower_mark_eV": -7.9, "upper_mark_eV": -7.0}}, "states_at_the_fermi_level_per_eV_per_atom": 0.32, "mean_states_per_eV_per_atom_in_ranges_from_the_fermi_level": {"−1.5 to 0 eV": 0.36, "−0.3 to 0 eV": 0.37, "0 to 0.3 eV": 0.29, "0 to 1.5 eV": 0.27}, "shares_at_the_fermi_level_percent": {"Rh 4d": 18, "Pd 4d": 8, "Zn 3d": 1, "the rest": 73}, "states_at_the_fermi_level_per_eV_per_atom_of_its_element": {"Rh 4d": 0.58, "Pd 4d": 0.13, "Zn 3d": 0.006}}, "structure": {"cell": {"a": 8.87, "c": 3.919}, "sites": [["Mg", "4g", 0.1736, 0.6736, 0], ["Rh", "2a", 0, 0, 0], ["Pd", "4g", 0.3765, 0.8765, 0], ["Zn", "2c", 0, 0.5, 0.5], ["Zn", "8j", 0.0678, 0.1935, 0.5]], "relaxed_in": "r²SCAN", "starting_structure": "a calculated one from the Alexandria database"}, "ground_state": {"method": "r²SCAN", "program": "our DFT code", "energy_above_hull_meV_per_atom": 72, "magnetic_order": "none"}, "notes_on_the_results": {"notes": ["Within 1.5 eV of the Fermi level the density of states, per eV and atom and averaged over about 0.1 eV, is highest (0.52) at the lower end of that range. Within 1.5 eV of the Fermi level it is lowest (0.24) at +1.25 eV.", "The rest of the states lies in shells that aren't named, such as most elements' outer s, or in no orbital, as between the atoms. At the Fermi level it is so large that the named shells are a poor description. Most metals' empty p shells aren't projected on, so their neighbours' counts and shares take in part of that weight."]}, "run_times": {"this_property": ["Our DFT code, r²SCAN single point with density of states (20 atoms, 144 k-points, 1,088-point k-mesh for the density of states): 82 s on 16 vCPUs (Intel Xeon)."]}}